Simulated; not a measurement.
{"formula": "ZnGa2Se4", "space_group": "I-4", "property": "relaxed structure and ground state", "method": {"name": "r²SCAN+rVV10", "program": "dft", "in_general": "The crystal is relaxed with density functional theory in a plane-wave PAW code, using r²SCAN+rVV10, with spin. That is r²SCAN, a meta-GGA functional, with the nonlocal rVV10 term for dispersion forces. DFT starts from a learned potential's guess (PET-MAD or PET-OMat) where that lies near the starting structure, and from the starting structure too where the guess goes far. A few collinear magnetic orders are tried wherever a moment survives, and the relaxation keeps the starting symmetry unless such an order lowers it. All this is at 0 K, for perfectly ordered crystals, without zero-point energy, spin–orbit coupling or a Hubbard U."}, "values": {"volume_Å3_per_atom": 23.72, "density_g_per_cm3": 5.21, "formation_energy_eV_per_atom": -0.76, "cohesive_energy_eV_per_atom": 3.41, "band_gap_eV": 2.06, "least_direct_gap_eV": 2.06, "magnetic_order": "none"}, "structure": {"cell": {"a": 5.527, "c": 10.868}, "sites": [["Zn", "2a", 0, 0, 0], ["Ga", "2b", 0, 0, 0.5], ["Ga", "2c", 0, 0.5, 0.25], ["Se", "8g", 0.2339, 0.2598, 0.6333]], "relaxed_in": "r²SCAN+rVV10", "starting_structure": "a calculated one from the Materials Project", "before_relaxation": {"space_group": "I-4", "cell": {"a": 5.561, "c": 10.953}, "sites": [["Zn", "2a", 0, 0, 0], ["Ga", "2b", 0, 0, 0.5], ["Ga", "2c", 0, 0.5, 0.25], ["Se", "8g", 0.2357, 0.2572, 0.6322]]}}, "notes_on_the_results": {"notes": ["Relaxed ZnGa₂Se₄: space group I-4, 7 atoms in the primitive cell, 23.72 Å³ per atom, 5.21 g/cm³", "Neighbours: Zn has 4 Se at 2.45 Å [ZnSe₄ tetrahedron]. Ga1 has 4 Se at 2.41 Å [GaSe₄ tetrahedron]. Ga2 has 4 Se at 2.42 Å [GaSe₄ tetrahedron, angles 106 to 117°]. Se has 2 Ga at 2.41 and 2.42 Å and 1 Zn at 2.45 Å. The shortest Zn–Ga distance is 3.88 Å and Ga–Ga 3.88 Å.", "Formation energy: −0.760 eV per atom, from hcp Zn (space group P6_3/mmc), α-Ga (space group Cmce) and trigonal Se (space group P3_121).", "Magnetism: no moments survive from a start with parallel spins.", "Band gap (r²SCAN+rVV10): 2.06 eV, direct, at Γ."]}, "run_times": {"this_calculation": ["r²SCAN+rVV10 single point, 2 runs (7 atoms): 8 s (245 k-points) and 9 s (4×4×4 k-mesh, spin-polarised) on 4 vCPUs.", "r²SCAN+rVV10 relaxation (7 atoms, 4×4×4 k-mesh, 5 steps): 12 s on 4 vCPUs (Intel Xeon 6975P-C).", "r²SCAN+rVV10 single point with band energies, 2 runs (7 atoms, 4×4×4 k-mesh): 6 s (bands at 13 k-points) and 15 s (bands at 80 k-points) on 4 vCPUs.", "Together these used 3.3 vCPU-minutes."]}}